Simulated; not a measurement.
{"formula": "La2Pd2AsP", "space_group": "P-6m2", "property": "electric field gradients and quadrupole couplings", "method": {"name": "r²SCAN", "program": "dft", "known_error": "In our tests on 74 crystals, 83 quadrupole couplings of various elements lay typically 10% from the measured ones, and within 25% four times in five, though small ones can be far off."}, "notes": ["The gradients are for atoms at rest. Vzz is the tensor's principal value of largest size. A coupling is the size of eQVzz/h, for the isotope's tabulated quadrupole moment Q (Stone, IAEA, INDC(NDS)-0833, 2021). A site's number counts its element's sites in the structure's order."], "caution": "Some of these results are doubtful; see the notes after them.", "structure": {"cell": {"a": 4.346, "c": 7.994}, "sites": [["La", "2g", 0, 0, 0.2465], ["Pd", "1c", "1/3", "2/3", 0], ["Pd", "1f", "2/3", "1/3", 0.5], ["As", "1d", "1/3", "2/3", 0.5], ["P", "1e", "2/3", "1/3", 0]], "relaxed_in": "r²SCAN", "starting_structure": "a calculated one from the Open Quantum Materials Database"}, "values": {"sites": {"La": {"Vzz_1e21_V_per_m2": -0.85, "asymmetry": 0.0, "isotope": "139La", "quadrupole_coupling_size_MHz": 4.25, "highest_NQR_line_MHz": 0.91}, "Pd1": {"Vzz_1e21_V_per_m2": null}, "Pd2": {"Vzz_1e21_V_per_m2": null}, "As": {"Vzz_1e21_V_per_m2": -7.18, "asymmetry": 0.0, "Vzz_axis": "along c", "isotope": "75As", "quadrupole_coupling_size_MHz": 54.0, "highest_NQR_line_MHz": 27.0}, "P": {"Vzz_1e21_V_per_m2": -4.17, "asymmetry": 0.0}}}, "ground_state": {"method": "r²SCAN", "program": "dft", "energy_above_hull_meV_per_atom": 7, "magnetic_order": "none"}, "notes_on_the_results": {"notes": ["In 10²¹ V/m², Vzz comes out as +19.2 (asymmetry 0.00) at Pd1 and +19.8 (asymmetry 0.00) at Pd2. That isn't given as a value, since it's what is left of large parts that cancel, on which our codes have disagreed.", "By Löwdin's projections, As's p orbital along the axis of Vzz holds 1.39 electrons, and the two across it 1.27 each on average. These counts move charge from anions to cations, so they compare only between sites with like neighbours, and to about 0.03 electron. In our tests an imbalance of under 0.2 electron followed the gradient poorly.", "At La and P, a coarser mesh of k-points may change the gradient by up to a quarter, or by 0.04 × 10²¹ V/m² where it is small."]}, "run_times": {"this_property": ["r²SCAN single point with electric field gradients (6 atoms, 3,971 k-points): 20 s on 16 vCPUs (AMD EPYC).", "r²SCAN single point with electric field gradients (6 atoms, 1,800 k-points): 41 s on 4 vCPUs (AMD EPYC).", "r²SCAN single point (6 atoms, 1,008 k-points): 32 s on 4 vCPUs (AMD EPYC).", "Together these used 10 vCPU-minutes."]}}